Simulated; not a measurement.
{"formula": "In2O3", "space_group": "Pbcn", "property": "lattice thermal conductivity", "of": {"temperature_K": 600}, "method": {"name": "the phonons' Boltzmann equation with three-phonon, four-phonon and isotope scattering, and wave-like tunnelling between branches, on forces from r²SCAN", "program": "The DFT code, phono3py 4.13 and FourPhonon 1.3, with our own scripts for the force constants", "known_error": "In our test of r²SCAN near 300 K on 7 crystals with such strongly damped phonons, it was typically a factor of 1.4 from the measured value, and mostly too low."}, "notes": ["The conductivity is a mean over directions, for the perfect lattice as it is at 0 K, whether or not that survives to this temperature.", "The force constants were fitted to the forces in 70 randomly displaced supercells, with Born charges found by perturbation theory with r²SCAN.", "The strongest bonds set the cubic forces' share, which says little of a loosely held atom.", "The carriers' medians are weighted by the heat that each mode carries, and that of the free path needn't be the product of the other two. These medians follow whichever modes still carry the heat, so more scattering can raise them.", "Branches are counted from the lowest at each wavevector.", "The phonons' mesh has 405 wavevectors, and a listed mode's share of the heat is that of all its equivalent wavevectors together. The modes nearest Γ also stand for the longer waves that the mesh misses, so their shares, and those of the lowest frequencies, depend on the mesh.", "Tunnelling between branches is in the conductivity, and is left out of the shares of the heat and of the medians.", "The grains' walls are taken to scatter every phonon. The values by axis within one grain have the bulk crystal's tunnelling.", "Wavevectors q are in the reciprocal axes of the conventional cell.", "The remaining notes are on the crystal's structure and ground state.", "The gap of an oxide of Zn, Cd, In or tetravalent Sn in r²SCAN is often half the real one."], "caution": "Some of these results are doubtful; see the notes after them.", "structure": {"cell": {"a": 7.974, "b": 5.516, "c": 5.611}, "sites": [["In", "8d", 0.1146, 0.2475, 0.0288], ["O", "4c", 0, 0.9573, 0.25], ["O", "8d", 0.1508, 0.3903, 0.3955]], "relaxed_in": "r²SCAN", "starting_structure": "a calculated one from the Materials Project"}, "values": {"conductivity_W_per_m_K": 5.6, "conductivity_by_axis_W_per_m_K": {"a": 5.6, "b": 5.7, "c": 5.6}, "isotopically_pure_conductivity_W_per_m_K": 5.6, "conductivity_in_100_nm_grains_W_per_m_K": 3.9, "conductivity_by_axis_within_one_100_nm_grain_W_per_m_K": {"a": 3.9, "b": 3.9, "c": 3.8}, "frequency_below_which_heat_is_carried_in_100_nm_grains_cm-1": {"50%": 78, "90%": 197}, "percent_of_heat_by_the_lowest_three_branches_in_100_nm_grains": 57, "lattice_thermal_diffusivity_mm2_per_s": 1.8, "isochoric_heat_capacity_MJ_per_m3_K": 3.16, "heat_carriers": {"median_free_path_nm": 37, "median_speed_km_per_s": 3.0, "median_lifetime_ps": 11, "percent_of_heat_capacity_that_carries_half_the_heat": 0.52}, "frequency_below_which_heat_is_carried_cm-1": {"50%": 63, "90%": 169}, "percent_of_heat_by_frequency_cm-1": {"0 to 25": 7, "25 to 50": 32, "50 to 75": 22, "75 to 100": 14, "100 to 125": 7, "125 to 150": 4, "150 to 175": 5, "175 to 200": 2, "200 to 225": 2, "over 225": 5}, "percent_of_heat_by_branch": {"1": 19, "2": 29, "3": 23, "4": 4, "5": 3, "6": 1, "7 to 60": 21}, "modes_that_carry_the_most_heat": [{"branch": 2, "at": "q = (0, 1/9, 1/9)", "equivalent_wavevectors": 4, "frequency_cm-1": 32, "speed_km_per_s": 3.3, "lifetime_ps": 74, "percent_of_heat": 3.9}, {"branch": 3, "at": "q = (0, 1/9, 0)", "equivalent_wavevectors": 2, "frequency_cm-1": 42, "speed_km_per_s": 6.2, "lifetime_ps": 34, "percent_of_heat": 3.5}, {"branch": 3, "at": "q = (0, 0, 1/9)", "equivalent_wavevectors": 2, "frequency_cm-1": 41, "speed_km_per_s": 6.2, "lifetime_ps": 33, "percent_of_heat": 3.4}, {"branch": 3, "at": "q = (1/5, 1/9, 0)", "equivalent_wavevectors": 4, "frequency_cm-1": 66, "speed_km_per_s": 5.9, "lifetime_ps": 16, "percent_of_heat": 3.1}, {"branch": 2, "at": "q = (1/5, 1/9, 1/9)", "equivalent_wavevectors": 8, "frequency_cm-1": 41, "speed_km_per_s": 3.1, "lifetime_ps": 32, "percent_of_heat": 2.9}, {"branch": 3, "at": "q = (1/5, 0, 1/9)", "equivalent_wavevectors": 4, "frequency_cm-1": 64, "speed_km_per_s": 5.7, "lifetime_ps": 16, "percent_of_heat": 2.9}, {"branch": 2, "at": "q = (0, 0, 1/9)", "equivalent_wavevectors": 2, "frequency_cm-1": 21, "speed_km_per_s": 3.1, "lifetime_ps": 110, "percent_of_heat": 2.9}, {"branch": 3, "at": "q = (1/5, 1/9, 1/9)", "equivalent_wavevectors": 8, "frequency_cm-1": 76, "speed_km_per_s": 5.5, "lifetime_ps": 9.2, "percent_of_heat": 2.7}], "heat_capacity_weighted_anharmonic_linewidth_percent_of_frequency": 4.2, "cubic_forces_at_classical_thermal_displacements_percent_of_harmonic": 23, "four_phonon_percent_of_heat_carrying_phonons_scattering": 7, "tunnelling_percent_of_conductivity": 11}, "ground_state": {"method": "r²SCAN", "program": "dft", "energy_above_hull_meV_per_atom": 39, "magnetic_order": "none"}, "notes_on_the_results": {"notes": ["The conductivity would be 7% higher without four-phonon scattering, and unchanged in the relaxation-time approximation.", "Our own correction for the longest sound waves, which phono3py's mesh samples poorly, gives 14% of the conductivity.", "Tunnelling isn't calculated again for the mean values without four-phonon scattering, with one isotope of each element and in grains, but is held at 0.62 W/(m K).", "By the fitted force constants, the lowest optical mode at Γ is 96 cm⁻¹, moving the atoms mostly along c, with 87% of its kinetic energy on In and 13% on O; and the lowest mode of the waves that double the cell, at q = (1/2, 0, 0), is 64 cm⁻¹, moving the atoms mostly along c, with 86% of its kinetic energy on In and 14% on O.", "At 600 K its phonons are strongly damped. Heat then also shifts their frequencies, which is left out, and can change the value by a third or more.", "A separate calculation of its harmonic spectrum, by frozen waves, found no imaginary mode at its own wavevectors.", "The remaining notes are on the crystal's structure and ground state.", "The crystal lies 39 meV per atom above another structure of this formula, a measured one (COD 2310009) in space group Ia-3."]}, "run_times": {"this_property": ["Drawing of randomly displaced supercells: 2 s on 4 vCPUs (Intel Xeon).", "r²SCAN single point, 74 runs: from 11 s (60 atoms, 12 k-points) to 51 s (100 atoms, 2×2×2 k-mesh) on 16 vCPUs, summing to 26 min.", "r²SCAN DFPT permittivity and Born charges with their ground state (20 atoms, 72 k-points, further k-points of its own for the field's response): 38 s on 16 vCPUs (AMD EPYC).", "phono3py and FourPhonon, phonon Boltzmann transport with three-phonon scattering and randomly sampled four-phonon processes, after a fit of force constants to given forces (20 atoms, 405 three-phonon q-points): 4.1 min on 16 vCPUs (AMD EPYC).", "Together these used 8.1 vCPU-hours."]}}